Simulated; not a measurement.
{"formula": "Sr4Pd3Au", "space_group": "Pmm2", "property": "plasma frequency and Fermi velocity", "method": {"name": "r²SCAN", "program": "The DFT code and BoltzTraP2 26.3.1", "known_error": "In our tests on 28 metals, its plasma frequencies missed the measured ones by 13% in the median and were mostly too high, most of all in the magnets Fe and FeSn, at 1.7 and 2.6 times the measured."}, "notes": ["BoltzTraP2 interpolated the bands from 420 irreducible k-points. The sums over the Fermi surface are at 300 K, without spin–orbit coupling. The plasma frequency is Drude's, unscreened. All electrons are taken to have one mean free path λ, which isn't calculated. Correlations that make electrons heavier are left out."], "values": {"plasma_frequency_eV": 3.38, "rms_fermi_velocity_1e5_m_per_s": 5.89, "resistivity_times_mean_free_path_1e-16_ohm_m2": 26.7, "lowest_plasma_frequency_eV": 3.15, "highest_plasma_frequency_eV": 3.79, "resistivity_times_mean_free_path_along_best_axis_1e-16_ohm_m2": 23.1, "resistivity_times_mean_free_path_along_worst_axis_1e-16_ohm_m2": 31.9}, "structure": {"cell": {"a": 4.253, "b": 4.568, "c": 11.429}, "sites": [["Sr", "1a", 0, 0, 0], ["Sr", "1b", 0, 0.5, 0.2864], ["Sr", "1c", 0.5, 0, 0.5056], ["Sr", "1d", 0.5, 0.5, 0.7748], ["Pd", "1a", 0, 0, 0.7143], ["Pd", "1b", 0, 0.5, 0.5692], ["Pd", "1c", 0.5, 0, 0.2139], ["Au", "1d", 0.5, 0.5, 0.0681]], "relaxed_in": "r²SCAN", "starting_structure": "a calculated one from the Alexandria database"}, "ground_state": {"method": "r²SCAN", "program": "dft", "energy_above_hull_meV_per_atom": 0, "magnetic_order": "none"}, "notes_on_the_results": {"notes": ["The plasma frequency is 3.79 eV along b, 3.17 along c and 3.15 along a, with a root mean square of 3.38. On their own k-mesh, these sums have 0.35 states per eV and atom at the Fermi level.", "The resistivity times λ is 23.1 × 10⁻¹⁶ Ω m² along b, 26.4 along c and 31.9 along a, with a harmonic mean of 26.7."]}, "run_times": {"this_property": ["r²SCAN single point with band energies (8 atoms, 210 k-points, bands at 72 k-points): 65 s on 4 vCPUs (AMD EPYC).", "r²SCAN single point with band energies, 4 runs (8 atoms, 210 k-points): from 20 s (bands at 320 k-points) to 27 s (bands at 420 k-points) on 16 vCPUs (AMD EPYC), summing to 92 s.", "BoltzTraP2, band interpolation and Boltzmann transport, 3 runs (8 atoms): from 5 s (3 bands, 72 irreducible k-points) to 6 s (4 bands, 420 irreducible k-points) on 4 vCPUs (AMD EPYC), summing to 16 s.", "Together these used 30 vCPU-minutes."]}}